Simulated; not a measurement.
{"formula": "Ag3PuI2Cl6", "space_group": "C2/m", "property": "magnetic ground state among collinear orders", "method": {"name": "r²SCAN+U (U = 1 eV on Pu)", "program": "dft", "known_error": "Our tests don't give its error for the magnetic order of a compound of Np or Pu, and it can choose the wrong order, or give one to a crystal that really has none."}, "notes": ["The moments are spins alone, and a site's is that within a sphere whose radius is about 0.4 of its atom's shortest bond.", "A label such as Ag1 counts that element's sites, in the structure's order.", "The values with spin–orbit coupling rest on a further run, with no atom moved and the spins started along c. All the others leave it out. A small change in an actinide's spin doesn't show that the coupling matters little.", "The polarisation is averaged over about 0.1 eV.", "The moments on plutonium are the spins alone, without the orbital moment, which opposes the spin and is usually as large or larger. The real moments on plutonium, and their order, may be quite different, or they may vanish."], "caution": "Some of these results are doubtful; see the notes after them.", "values": {"magnetic_order": "ferromagnetic", "kind_of_order_is_decided_in_this_method": false, "net_moment_μB_per_formula_unit": 3.12, "magnetisation_T": 0.1, "site_moments_μB": {"Ag1": -0.1, "Ag2": -0.12, "Pu": 3.95, "I": -0.13, "Cl1": -0.07, "Cl2": -0.05}, "spin_polarisation_at_fermi_level_percent": 44, "with_spin_orbit": {"sizes_of_spin_moments_μB": {"Pu": 3.73}, "net_spin_moment_μB_per_formula_unit": 3.3}, "without_it_on_the_same_k_points": {"sizes_of_spin_moments_μB": {"Pu": 3.95}, "net_spin_moment_μB_per_formula_unit": 3.13}, "list_of_orders": [{"order": "parallel spins", "energy_meV_per_magnetic_atom": 0}, {"order": "spins opposed in all of the Pu–Pu pairs at 6.28 Å, none at 7.83 Å and none at 8.06 Å", "energy_meV_per_magnetic_atom": 3.2}, {"order": "spins opposed in none of the Pu–Pu pairs at 6.28 Å, none at 7.83 Å and all at 8.06 Å", "energy_meV_per_magnetic_atom": 7.7}, {"order": "spins opposed in none of the Pu–Pu pairs at 6.28 Å, half at 7.83 Å and 3/4 at 8.06 Å", "energy_meV_per_magnetic_atom": 9.1}]}, "structure": {"cell": {"a": 14.095, "b": 7.831, "c": 6.282, "beta": 92.29}, "sites": [["Ag", "2a", 0, 0, 0], ["Ag", "4f", 0.25, 0.25, 0.5], ["Pu", "2d", 0, 0.5, 0.5], ["I", "4i", 0.1782, 0, 0.2216], ["Cl", "4i", 0.3474, 0, 0.7314], ["Cl", "8j", 0.0747, 0.2618, 0.7466]], "relaxed_in": "r²SCAN+U (U = 1 eV on Pu)", "starting_structure": "a calculated one from the Alexandria database"}, "ground_state": {"method": "r²SCAN+U", "program": "dft", "energy_above_hull_meV_per_atom": 66}, "notes_on_the_results": {"notes": ["By their coarse meshes of k-points, the list's energies can be several meV off.", "The magnetic order is undecided, since the lowest states are too close to rank with confidence. One of them has opposed spins and no net moment, and the values are for another.", "This is the lowest state found from 13 collinear starts. The list's distances and energies, per Pu, are from rougher runs with fewer k-points, on the structure relaxed from parallel spins. With the full k-points, and relaxed only where that promised a gain, the best other state of short period lies 1.8 meV per Pu higher. An order that turns over less often, as with two layers up and two down, or unevenly, as with one spin in four, lies closer to parallel spins, at 0 meV per Pu in the rougher runs, but isn't counted as the best other state. The list leaves out further states, from +9.6 up.", "The electrons with a U may settle in several states, and this is the lowest that a search found in this cell.", "The minority spin has a gap of 1.60 eV, with the Fermi level within 0.05 eV of its lower edge.", "The crystal comes out as a metal with its U, which suits insulators: a U favours moments, and an order of charges or orbitals that would open a gap can be missed.", "Spin–orbit coupling takes the ground state's density of states at the Fermi level from 0.50 to 0.64 per eV per atom."]}}